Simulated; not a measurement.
{"formula": "BaBi2O6", "space_group": "P-31m", "property": "point defect", "of": {"defect": "O vacancy"}, "method": {"name": "HSE06 supercell at one k-point, with the atoms held where r²SCAN left them after a search in PBEsol, and corrected for its size", "program": "VASP 6.6.1, with our DFT code for the band gap and the permittivities, and pydefect 0.10.1 for the correction", "known_error": "Seven anion vacancies' levels were 0.5 eV from measured ones on average."}, "notes": ["Charges from +2 to −2 were calculated, in a supercell of 54 atoms whose images lie 9.7 Å apart. There, at one mean-value k-point, away from Γ, VASP relaxed eleven defect structures with PBEsol, and then, with r²SCAN, the best at each charge that the defect held. A relaxation stops, often at its first step in the second functional, once it is predicted to gain under 4 meV more in the first or 8 meV in the second, and that gain is counted. One that runs out of steps may have up to 50 meV left. The size correction (after Kumagai and Oba) uses a static permittivity of 8.3 to 13.0 by axis.", "In such a compound of Bi, HSE06's gap may be too wide as well as too narrow, and the levels' depths err with it.", "The remaining notes are on the crystal's structure and ground state.", "The gap in r²SCAN is typically 20 to 30% too narrow, by our tests."], "caution": "The crystal's structure or ground state is in some doubt; see the notes after the results.", "structure": {"cell": {"a": 5.606, "c": 5.779}, "sites": [["Ba", "1a", 0, 0, 0], ["Bi", "2d", "1/3", "2/3", 0.5], ["O", "6k", 0.3805, 0, 0.295]], "relaxed_in": "r²SCAN", "starting_structure": "a calculated one, made by putting other elements into a structure from the Materials Project or the Crystallography Open Database and relaxing it with the learned potential PET-OMat"}, "values": {"host_band_gap_eV": 2.82, "stable_charges": [2, 1, 0, -1], "transition_levels": [{"charges": "+2/+1", "above_valence_band_eV": 1.84, "below_conduction_band_eV": 0.98}, {"charges": "+1/0", "above_valence_band_eV": 2.14, "below_conduction_band_eV": 0.68}, {"charges": "0/-1", "above_valence_band_eV": 2.61, "below_conduction_band_eV": 0.21}]}, "ground_state": {"method": "r²SCAN", "program": "our DFT code", "energy_above_hull_meV_per_atom": 0, "magnetic_order": "none"}, "notes_on_the_results": {"notes": ["VASP then ran HSE06 on five of the defect's structures and on the perfect cell, with the atoms held. Those are the states that were stable in r²SCAN or might become so, and the hybrid hasn't tested any other charge. The valence-band top is the perfect cell's highest level, moved by r²SCAN's step from its k-point to the true top, and the gap of 2.8 eV is HSE06's by our DFT code. These values leave out spin–orbit coupling, which widens the ground state's gap by 0.03 eV.", "As the Fermi level rises through the gap, the defect's charge goes from +2 to +1, then 0, then −1. (+2/+1) lies 1.84 eV above the valence-band top and 0.98 eV below the conduction-band bottom. (+1/0) lies 2.14 eV above the valence-band top and 0.68 eV below the conduction-band bottom. (0/−1) lies 2.61 eV above the valence-band top and 0.21 eV below the conduction-band bottom.", "Counting from the valence-band top, the study from r²SCAN's energies, in the same gap, has (+2/+1) at 1.75 eV; (+1/0) at 2.11 eV; (0/−1) at 2.76 eV.", "At a charge of +2, its 2 nearest Bi (at first 2.11 Å away) move about 0.3 Å outwards. At a charge of +1, with one unpaired electron and 76% of the atoms' spin on four O and one Bi, its 2 nearest Bi (at first 2.11 Å away) move about 0.2 Å outwards. At a charge of 0, its 2 nearest Bi (at first 2.11 Å away) move by under 0.05 Å on average. At a charge of −1, with one unpaired electron and 66% of the atoms' spin on two O and one Bi, its 2 nearest Bi (at first 2.11 Å away) move by up to 0.1 Å outwards and 0.1 Å inwards.", "The remaining notes are on the crystal's structure and ground state.", "Learned potentials relaxed some other structures of this formula and put them higher, and DFT didn't calculate them, so one may still be lower."]}, "run_times": {"this_property": ["Our DFT code, HSE06 single point with band energies (9 atoms, 4×4×4 k-mesh, bands at 2 k-points): 25 s on 16 vCPUs (AMD EPYC).", "Our DFT code, r²SCAN single point with band energies (9 atoms, 5×5×5 k-mesh, bands at 4 k-points): 10 s on 4 vCPUs (AMD EPYC).", "Our DFT code, r²SCAN DFPT Γ-point phonons, permittivity and Born charges with their ground state (9 atoms, 5×5×5 k-mesh, further k-points of its own for the field's response): 27 s on 16 vCPUs (AMD EPYC).", "pydefect, finite-size charge corrections, 17 runs: 2 to 3 s each on 4 vCPUs, summing to 39 s.", "Its runs, timed or not, include those on the perfect crystal, and the semilocal search for the defect's structures."]}}